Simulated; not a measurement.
{"formula": "Sc2TiTe4", "space_group": "C2/m", "property": "effective masses", "method": {"name": "r²SCAN+rVV10 without spin–orbit coupling or phonons, as the bare bands' conductivity masses, averaged over each edge's carriers at 300 K", "program": "The DFT code and BoltzTraP2 26.3.1", "known_error": "We have no test on magnets, whose masses depend strongly on the functional."}, "notes": ["A carrier's mass is the harmonic mean over directions.", "The distance to the next band is the least at one k-point, among the states within 0.1 eV of the edge.", "The masses are averaged over magnetic domains.", "The moments are held in their order, which a real crystal may have lost at 300 K. Another order, even of nearly the same energy, can halve or double a heavy mass.", "The remaining notes are on the crystal's structure and ground state.", "r²SCAN+rVV10 can choose the wrong magnetic order, or give one to a crystal that really has none."], "caution": "Some of these results are doubtful; see the notes after them.", "structure": {"cell": {"a": 14.997, "b": 4.091, "c": 7.177, "beta": 118.82}, "sites": [["Sc", "4i", 0.2525, 0, 0.2341], ["Ti", "2a", 0, 0, 0], ["Te", "4i", 0.1157, 0, 0.7817], ["Te", "4i", 0.3745, 0, 0.7077]], "relaxed_in": "r²SCAN+rVV10", "starting_structure": "a calculated one from the Alexandria database"}, "values": {"electron_mass_mₑ": 0.84, "electron_masses_by_direction_mₑ": {"at 4° from c": 0.52, "along b": 1.1, "at 4° from the normal to the bc plane": 1.3}, "electron_density_of_states_mass_mₑ": 1.3, "effective_density_of_conduction_states_at_300_K_per_cm3": 3.7e+19, "distance_to_the_next_conduction_band_of_its_spin_eV": 0.14, "hole_mass_mₑ": 1.0, "hole_masses_by_direction_mₑ": {"at 14° from a": 0.88, "along b": 0.9, "at 14° from the normal to the ab plane": 1.4}, "hole_density_of_states_mass_mₑ": 1.1, "effective_density_of_valence_states_at_300_K_per_cm3": 3e+19, "distance_to_the_next_valence_band_of_its_spin_eV": 0.17}, "ground_state": {"method": "r²SCAN+rVV10", "program": "dft", "energy_above_hull_meV_per_atom": 0, "magnetic_order": "antiferromagnetic"}, "notes_on_the_results": {"notes": ["The gap of these bands, 0.14 eV, is well under HSE06's, 0.87, but HSE06 can overstate the gaps of such compounds, so either may be the nearer.", "The real crystal may be a metal, without these band edges.", "The magnetic cell is twice as large as the crystal's primitive cell. That folds the bands, so the next band can be the same one, brought from another wavevector.", "The remaining notes are on the crystal's structure and ground state.", "Calculated moments can open a gap as narrow as this crystal's in one that is really a metal, as r²SCAN's do in TaSe₂, though a real gap may also be wider."]}, "run_times": {"this_property": ["r²SCAN+rVV10 single point with band energies, 6 runs (14 atoms, 120 k-points, spin-polarised): from 24 s (bands at 1 k-point) to 76 s (bands at 320 k-points) on 16 vCPUs (AMD EPYC), summing to 5.7 min.", "BoltzTraP2, band interpolation and Boltzmann transport (14 atoms, 12 bands, 580 irreducible k-points): 10 s on 4 vCPUs (AMD EPYC).", "Together these used 91 vCPU-minutes."]}}